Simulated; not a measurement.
{"formula": "PbMnF6", "space_group": "Fm-3m", "property": "band gap", "method": {"name": "HSE06, without phonons or spin–orbit coupling, but for the values that name the coupling", "program": "dft", "known_error": "In our tests on 44 magnetic insulators of 3d metals, HSE06 missed the measured gap, mostly an edge of absorption, by 0.7 eV on average, and was usually too wide."}, "notes": ["Whether the gap is direct is judged in the zone of the magnetic cell, which is twice as large as the crystal's primitive cell and folds its bands.", "Excitations within a partly filled d shell can absorb light far below this gap.", "That is with the moments along c, and is only an estimate, since a magnet's band edges may be other states in the two methods.", "The remaining notes are on the crystal's structure and ground state.", "r²SCAN+U can choose the wrong magnetic order, or give one to a crystal that really has none."], "caution": "The crystal's structure or ground state is in some doubt; see the notes after the results.", "structure": {"cell": {"a": 8.467}, "sites": [["Pb", "4a", 0, 0, 0], ["Mn", "4b", 0.5, 0.5, 0.5], ["F", "24e", 0.2857, 0, 0]], "relaxed_in": "r²SCAN+U (U = 1.7 eV on Mn)", "starting_structure": "a calculated one, made by putting other elements into a structure from the Materials Project or the Crystallography Open Database and relaxing it with the learned potential PET-OMat"}, "values": {"band_gap_eV": 3.88, "gap_type": "direct", "least_direct_gap_eV": 3.88, "band_gap_with_spin_orbit_eV": 3.75, "sizes_of_the_largest_moments_within_atomic_spheres_μB": {"Mn": 2.57}}, "ground_state": {"method": "r²SCAN+U", "program": "dft", "energy_above_hull_meV_per_atom": 43, "band_gap_eV": 2.98, "band_gap_with_spin_orbit_eV": 2.85, "magnetic_order": "antiferromagnetic"}, "notes_on_the_results": {"notes": ["The gap with spin–orbit coupling is HSE06's, less the 0.13 eV that the coupling takes from the gap in r²SCAN+U on this structure.", "The remaining notes are on the crystal's structure and ground state.", "The crystal lies 43 meV per atom above another structure of this formula, one from our own calculations in space group R-3m."]}, "run_times": {"this_property": ["HSE06 single point with band energies (16 atoms, 36 k-points, bands at 3 k-points, spin-polarised): 22 s on 16 vCPUs (Intel Xeon)."]}}